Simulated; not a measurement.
{"formula": "La2MnCdAs2O2", "space_group": "P-4m2", "property": "band gap", "method": {"name": "HSE06, without phonons or spin–orbit coupling", "program": "dft", "known_error": "In our tests on eight chalcogenides of divalent manganese, HSE06 missed the measured gap by 0.3 eV on average, and was about 1 eV too narrow in the one oxide."}, "notes": ["Whether the gap is direct is judged in the zone of the magnetic cell, which is twice as large as the crystal's primitive cell and folds its bands.", "The remaining notes are on the crystal's structure and ground state.", "r²SCAN can choose the wrong magnetic order, or give one to a crystal that really has none."], "structure": {"cell": {"a": 4.178, "c": 9.215}, "sites": [["La", "2g", 0, 0.5, 0.3723], ["Mn", "1a", 0, 0, 0], ["Cd", "1b", 0.5, 0.5, 0], ["As", "2g", 0, 0.5, 0.8208], ["O", "1c", 0.5, 0.5, 0.5], ["O", "1d", 0, 0, 0.5]], "relaxed_in": "r²SCAN", "starting_structure": "a calculated one from the Open Quantum Materials Database"}, "values": {"band_gap_eV": 1.84, "gap_type": "direct", "least_direct_gap_eV": 1.84}, "ground_state": {"method": "r²SCAN", "program": "dft", "energy_above_hull_meV_per_atom": 21, "band_gap_eV": 1.48, "magnetic_order": "antiferromagnetic"}, "run_times": {"this_property": ["HSE06 single point with band energies (16 atoms, 32 k-points, bands at 2 k-points, spin-polarised): 70 s on 16 vCPUs (Intel Xeon).", "PBEsol+U single point (16 atoms, 9 k-points, spin-polarised): 6 s on 4 vCPUs (Intel Xeon).", "HSE06 single point (16 atoms, 32 k-points, spin-polarised): 51 s on 16 vCPUs (Intel Xeon).", "Together these used 33 vCPU-minutes."]}}